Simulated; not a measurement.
{"formula": "V4Cr3Pt", "space_group": "P4/mmm", "property": "orbital make-up of the electronic states", "method": {"name": "r²SCAN, with Löwdin's projections of the states", "program": "our DFT code", "known_error": "In our tests on 61 crystals, our DFT code and VASP agreed within 0.05 eV on a centre and 1 point on a share nine times in ten, but another choice of orbitals often changes a share by 10 to 60% of itself, and typically moves a centre by 0.1 eV, or by 0.3 for an early metal's d and 0.7 for a metal's p."}, "notes": ["Our DFT code projects the states on free atoms' orbitals, made orthogonal by Löwdin's method, and our own script averages over energy, so counts and shares are approximate.", "A shell's centre is the mean energy of the middle 80% of its filled states, over all its element's atoms, and its marks are the means around their 10% and 90% points. Its count includes its share of the bonds, so a formally empty shell has one too.", "Energies are from the Fermi level, and states are counted down to −12 eV, or −17 for V 3d and Cr 3d. A shell may have gaps between its marks, so its centre is a mean and needn't be a level. Weight in a distant band can pull a mark far out, and the centre too.", "Densities of states are of both spins, and are converged to about 5%, except beside narrow peaks and in dips. Those at the Fermi level are averaged over about 0.1 eV, so beside a steep edge they take in its tail.", "The rest of the states lies in shells that aren't named, such as most elements' outer s, or in no orbital, as between the atoms. Most metals' empty p shells aren't projected on, so their neighbours' counts and shares take in part of that weight.", "These states are calculated without spin–orbit coupling, which would split Pt 5d.", "The remaining notes are on the crystal's structure and ground state.", "r²SCAN puts the magnetic metals Cr, Fe and Co too low in energy beside many of their compounds, so one that has been made can seem unstable, most of all where that element is among its competing phases.", "r²SCAN can give a metal moments that are too large, or that the real one lacks, and can choose the wrong order."], "values": {"filled_shells": {"V 3d": {"electrons_per_atom": 3.9, "centre_eV": -1.9, "lower_mark_eV": -4.3, "upper_mark_eV": -0.6}, "Cr 3d": {"electrons_per_atom": 5.2, "centre_eV": -1.91, "lower_mark_eV": -3.6, "upper_mark_eV": -0.8}, "Pt 5d": {"electrons_per_atom": 8.8, "centre_eV": -5.01, "lower_mark_eV": -5.6, "upper_mark_eV": -2.9}}, "states_at_the_fermi_level_per_eV_per_atom": 0.64, "mean_states_per_eV_per_atom_in_ranges_from_the_fermi_level": {"−1.5 to 0 eV": 1.15, "−0.3 to 0 eV": 0.54, "0 to 0.3 eV": 0.84, "0 to 1.5 eV": 0.89}, "shares_at_the_fermi_level_percent": {"V 3d": 65, "Cr 3d": 15, "Pt 5d": 8, "the rest": 12}, "states_at_the_fermi_level_per_eV_per_atom_of_its_element": {"V 3d": 0.83, "Cr 3d": 0.26, "Pt 5d": 0.4}}, "structure": {"cell": {"a": 4.21, "c": 5.973}, "sites": [["V", "4i", 0, 0.5, 0.239], ["Cr", "1a", 0, 0, 0], ["Cr", "1b", 0, 0, 0.5], ["Cr", "1c", 0.5, 0.5, 0], ["Pt", "1d", 0.5, 0.5, 0.5]], "relaxed_in": "r²SCAN", "starting_structure": "a calculated one from the Alexandria database"}, "ground_state": {"method": "r²SCAN", "program": "our DFT code", "energy_above_hull_meV_per_atom": 85, "magnetic_order": "ferrimagnetic"}, "notes_on_the_results": {"notes": ["Within 1.5 eV of the Fermi level the density of states, per eV and atom and averaged over about 0.1 eV, is highest (1.82) at −1.40 eV. It stays above half of that from −2.83 to −0.58 eV, which reaches beyond those 1.5 eV. Within 1.5 eV of the Fermi level it is lowest (0.54) at −0.10 eV."]}, "run_times": {"this_property": ["Our DFT code, r²SCAN single point with density of states (8 atoms, 486 k-points, 2,816-point k-mesh for the density of states, spin-polarised): 32 s on 16 vCPUs (AMD EPYC)."]}}